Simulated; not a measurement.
{"formula": "MnGa4", "space_group": "Im-3m", "property": "sound speeds, the Debye temperature, and rough estimates of the thermal conductivity", "method": {"name": "Christoffel's equation for sound, starting from the crystal as relaxed in optB88-vdW", "program": "VASP 6.6.1", "run_in": "optB88-vdW", "by_quantity": ["Debye temperature, longitudinal speed of sound, transverse speed of sound: optB88-vdW, from the elastic constants"], "in_general": "The elastic constants, from strained cells in the ground state's own method, give the speeds and the Debye temperature. Cahill's model gives the conductivity of a glass, and Slack's formula a rough one for the crystal, with no scattering calculated and the anharmonicity guessed from Poisson's ratio. In our test on 51 measured crystals, with r²SCAN's elastic constants, Slack's was typically off by a factor of 2.6, either way. The ground state's own program gives the stresses. Our own scripts fit the elastic constants to them, and apply the published formulas."}, "structure": {"cell": {"a": 5.607}, "sites": [["Mn", "2a", 0, 0, 0], ["Ga", "8c", 0.25, 0.25, 0.25]], "relaxed_in": "optB88-vdW", "starting_structure": "a calculated one from the Materials Project"}, "values": {"longitudinal_sound_speed_of_a_polycrystal_in_km/s": 5.15, "shear_sound_speed_of_a_polycrystal_in_km/s": 3.11, "Debye_mean_of_the_sound_speeds_in_km/s": 3.44, "highest_sound_speed_in_any_direction_in_km/s": 5.24, "lowest_sound_speed_in_any_direction_in_km/s": 2.95, "acoustic_impedance_of_a_polycrystal_in_MRayl": 32.4, "Debye_temperature_from_the_elastic_constants_in_K": 393, "least_lattice_thermal_conductivity_at_300_K_by_Cahill's_model_in_W/(m_K)": 0.85, "lattice_thermal_conductivity_at_300_K_by_Slack's_formula_in_W/(m_K)": null}, "notes_on_the_results": {"notes": ["Sound, from the elastic constants by VASP's optB88-vdW: in a polycrystal 5.15 km/s lengthwise and 3.11 in shear, from a bulk modulus of 85.8 GPa, a shear modulus of 60.8 GPa and a density of 6.29 g/cm³. Its acoustic impedance is 32.4 MRayl.", "The three waves' speeds in km/s are 5.02, 3.22 and 3.22 along a. Over all directions they range from 2.95 to 5.24.", "Debye temperature: 393 K, from a mean speed of 3.44 km/s, which is over the single crystal's directions and weights the slowest waves most.", "Cahill's model gives 0.85 W/(m K) at 300 K for the conductivity that its lattice would have as a glass, which is roughly the least that it could have.", "In optB88-vdW it is a metal, whose electrons carry and scatter heat, so Slack's estimate is left out."]}, "run_times": {"this_calculation": ["The learned potential PET-OMat, finite-difference Hessian to precondition DFT's relaxation, 3 runs (10 atoms): 1 s each on 4 vCPUs (Intel Xeon), summing to 3 s.", "VASP, optB88-vdW relaxation in a fixed cell for the elastic constants, 3 runs (10 atoms, 10×10×10 k-mesh, spin-polarised, 1 step): 3.9 to 18 min each on 16 vCPUs, summing to 35 min.", "Together these used 9.3 vCPU-hours."]}}